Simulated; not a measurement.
{"material": "amorphous SiO₂/largely crystalline HfO₂ with an oxide layer of 75% Dy and 25% Nb", "family": "dipole layers between amorphous silica and largely crystalline hafnia", "design": {"dopant": "Dy", "codopant": "Nb", "share": 25}, "added_cations_1e14_per_cm2": {"Dy": 5.44, "Nb": 1.81}, "method": "Learned potentials made this structure. NEP89 quenched the two films, and PET-MAD relaxed them, and then, with every mass set to 25 u, melted the middle of the stack at 5000 K, held it at 3200 K for 4.5 ps, cooled it to 1400 K in 9 ps and then to 100 K, and relaxed it. r²SCAN in our DFT code at 500 eV (PAW, Γ point, dipole correction) then relaxed it for up to 12 steps, towards 0.12 eV/Å. Atoms tagged 0 stayed where the potentials put them, and those tagged 2 moved as one body. The undoped stacks' and crystalline oxides' values were calculated beforehand in our DFT code, with the same PAW files. A threshold shift is the vacuum step of a blank, which is the same stack with a layer of HfO₂, less this stack's. The learned potential is poor for open 4f shells, so it melted Y in place of Dy, and only the DFT relaxation tells the two apart. There Dy is trivalent, with its 4f electrons held in the core, so their levels are left out of the gap.", "check_against_measurements": "This method missed its check: for six elements, differences between mean shifts were 0.32 V off, where 0.25 was allowed and predicting no change gives 0.44. That supports a large change's direction, and not its size. The other quantities are unchecked. Measured with Dy alone, in other stacks: about −0.25 V from a 1 nm cap, of which an unknown share reached the interface (Van Elshocht et al., Journal of Vacuum Science and Technology B 27, 209, 2009). No measured shift was compared for Nb.", "limits": "There is no silicon channel, gate metal or fixed charge, and the layer was put at the interface by hand. The potentials have no explicit long-range electrostatics. PET-MAD's energies favour large dipoles more than r²SCAN's do, so it probably exaggerates differences between layers. The slab's free faces can set its gap. The melt's height is fixed by an assumed volume for each oxide, which the added thickness mostly repeats.", "note": "This is one small glass. Its step scatters from glass to glass by 0.6 to 1.2 V, depending on the layer, so only the mean of many is a prediction. A state's shares are as our DFT code divides it among the atoms, and another division would give other shares.", "caution": "Some of these results are doubtful; see the notes after them.", "zero_of_the_shifts": "The blank only adds HfO₂ to HfO₂, which should shift nothing, yet its vacuum step lies 0.26 ± 0.05 V from that of the stack with no layer, for an unknown cause. So the zero of these shifts is unsure by about that much, and those from the blank were mostly more negative than the measured ones.", "threshold_shift_of_all_cells_V": {"mean": -0.32, "standard_error": 0.066, "cells": 128, "mean_from_the_stack_with_no_layer": -0.056}, "r2SCAN": {"vacuum_step_hafnia_less_silica_eV": -1.757, "slab_gap_eV": 3.626, "highest_filled_state_shares": {"O": 0.94, "Si": 0.02, "Hf": 0.01, "Nb": 0.0, "Dy": 0.03}, "lowest_empty_state_shares": {"O": 0.37, "Si": 0.0, "Hf": 0.08, "Nb": 0.5, "Dy": 0.04}, "threshold_shift_V": 0.418, "largest_force_left_eV_per_angstrom": 0.062, "dopants": {"Dy": {"effective_coordination_number": 5.47, "oxygen_bond_angstrom": 2.272, "share_of_its_oxygens_on_Si": 0.63, "share_of_its_oxygens_on_Hf": 0.52}, "Nb": {"effective_coordination_number": 4.73, "oxygen_bond_angstrom": 1.918, "share_of_its_oxygens_on_Si": 0.2, "share_of_its_oxygens_on_Hf": 0.7}}, "Si_O_Si_bridges": 39, "oxygens_on_one_Si": 18, "O_O_bonds": 0}, "structure_from_the_learned_potentials": {"cell_angstrom": [10.5, 10.5, 30.0], "elements": "O Si O O O O Si O O O Si O O O Si O O Si O Si O Si O O O Si O Si Si O Si Si O O O O Si O O O O O Si O O O O O Si Si Si Si O O O O O O O O Si O O Si Si Si O O Si O Si O Hf O O O Hf Hf Hf O O O Hf Hf O O O Hf Hf O O Hf O O O O Hf O O Hf Hf Hf O O O O O O Hf O Hf O O O O O Hf O Hf Hf O Hf O Hf O O O O O O Hf O Hf O O O O O Hf Hf O O O O O O Nb O O O O Dy Dy O O Dy Dy Nb O O O O Dy O Dy O", "tags": "1010111101100101101110101000101111011100001000010010101001000001011011002222222111221221121211111221122211222111212121212121212122112212121112111111111111111111111111", "positions_angstrom": [[5.201, 0.363, 13.361], [9.276, 6.598, 9.102], [1.3, 10.035, 10.503], [2.996, 5.014, 5.385], [7.182, 1.014, 14.671], [6.402, 8.358, 16.72], [9.609, 5.658, 12.039], [10.193, 0.56, 12.434], [1.563, 6.036, 7.116], [8.974, 6.411, 10.686], [10.321, 9.969, 11.2], [9.256, 2.443, 7.67], [2.486, 1.594, 9.11], [8.974, 2.36, 10.995], [8.118, 1.306, 7.559], [9.096, 10.347, 10.212], [2.725, 4.331, 10.425], [5.619, 5.34, 8.656], [3.536, 0.691, 11.365], [2.686, 0.304, 10.064], [8.316, 5.123, 12.797], [3.418, 9.474, 7.639], [2.741, 1.426, 13.84], [8.483, 7.932, 8.584], [3.214, 9.404, 13.426], [4.455, 5.193, 6.088], [5.246, 6.572, 5.726], [1.819, 4.564, 6.452], [6.495, 1.397, 13.179], [4.248, 5.209, 7.746], [3.6, 0.445, 12.938], [1.219, 3.778, 10.443], [0.119, 6.313, 13.183], [0.179, 4.676, 11.279], [0.328, 7.123, 9.048], [7.618, 8.368, 14.514], [6.624, 1.824, 16.061], [4.183, 4.859, 12.586], [0.644, 3.569, 8.957], [4.739, 2.2, 7.802], [10.146, 8.079, 6.674], [4.772, 8.794, 7.063], [7.825, 7.847, 16.083], [6.522, 4.073, 8.137], [7.016, 1.912, 6.525], [3.622, 9.763, 9.242], [6.17, 6.789, 8.184], [7.136, 0.779, 11.786], [5.922, 2.996, 7.046], [5.887, 7.631, 6.81], [8.06, 1.108, 10.46], [8.675, 8.676, 7.158], [10.234, 8.66, 12.092], [8.685, 10.321, 7.207], [1.103, 2.36, 11.247], [0.257, 4.085, 6.349], [2.465, 3.141, 6.974], [9.118, 8.677, 16.582], [2.119, 8.528, 7.492], [7.323, 1.287, 8.973], [10.026, 3.853, 7.803], [3.101, 0.407, 6.906], [5.366, 3.873, 5.786], [3.785, 5.393, 11.076], [0.922, 7.451, 7.555], [10.218, 2.174, 12.078], [3.126, 6.835, 11.213], [9.201, 5.213, 8.203], [4.051, 5.653, 13.997], [5.178, 5.307, 10.201], [3.167, 1.871, 7.654], [7.318, 8.254, 6.32], [9.584, 2.408, 23.085], [8.229, 9.412, 24.546], [2.978, 5.908, 24.556], [8.228, 5.907, 24.547], [9.596, 5.907, 23.079], [6.927, 4.155, 24.185], [9.596, 9.409, 23.077], [0.021, 5.837, 17.347], [10.186, 2.882, 13.48], [3.981, 9.445, 21.049], [1.682, 7.658, 24.186], [6.933, 7.658, 24.177], [9.39, 5.824, 21.026], [8.17, 0.672, 22.595], [5.779, 2.41, 24.614], [7.769, 4.195, 20.573], [5.681, 9.712, 18.122], [2.92, 4.15, 22.604], [1.429, 9.587, 17.206], [1.674, 0.66, 24.193], [0.866, 8.31, 14.739], [9.073, 0.768, 18.858], [9.008, 4.251, 18.951], [9.982, 4.627, 15.217], [8.929, 4.572, 16.859], [0.526, 2.408, 24.615], [5.449, 4.156, 22.801], [3.077, 0.646, 20.327], [0.102, 5.76, 19.367], [4.344, 5.908, 23.083], [0.2, 4.156, 22.802], [5.788, 5.913, 24.605], [5.03, 2.235, 16.065], [9.375, 2.383, 20.923], [2.933, 7.66, 22.601], [5.448, 0.662, 22.801], [4.332, 2.409, 23.092], [1.897, 6.104, 20.165], [10.407, 2.326, 19.116], [4.235, 5.81, 20.948], [5.79, 9.407, 24.607], [6.851, 2.428, 20.343], [5.459, 7.66, 22.789], [4.142, 0.301, 18.726], [6.927, 0.661, 24.184], [3.774, 2.456, 20.848], [4.344, 9.41, 23.085], [8.006, 7.655, 20.498], [2.97, 2.411, 24.574], [3.304, 7.593, 20.498], [8.171, 4.149, 22.597], [3.052, 4.283, 20.236], [0.537, 5.912, 24.609], [9.4, 7.471, 19.124], [2.978, 9.411, 24.557], [1.868, 8.519, 19.382], [0.2, 0.662, 22.802], [2.919, 0.672, 22.606], [0.536, 2.729, 15.298], [1.122, 3.845, 19.68], [1.675, 4.155, 24.192], [8.22, 2.41, 24.564], [6.933, 5.972, 20.248], [0.211, 7.659, 22.792], [2.332, 6.855, 16.788], [8.184, 7.66, 22.592], [7.944, 0.73, 20.484], [0.918, 6.17, 15.294], [9.216, 9.456, 20.954], [0.536, 9.405, 24.608], [7.422, 3.274, 16.105], [0.127, 0.722, 15.19], [6.264, 2.943, 13.195], [4.375, 7.981, 18.763], [3.518, 3.379, 16.456], [4.492, 4.634, 15.195], [2.643, 6.408, 14.134], [6.903, 9.415, 19.735], [7.837, 6.193, 16.13], [5.392, 8.77, 14.614], [6.843, 4.765, 14.17], [6.697, 0.708, 17.234], [2.284, 1.968, 16.432], [1.744, 7.774, 12.551], [9.591, 9.499, 14.323], [2.822, 8.378, 17.595], [5.315, 6.694, 14.044], [1.251, 0.909, 19.566], [10.142, 2.831, 17.127], [4.002, 9.323, 16.329], [10.271, 9.422, 18.597], [1.957, 4.288, 15.586], [2.12, 10.393, 15.318], [3.592, 3.99, 18.235]]}, "structure_after_r2SCAN": {"cell_angstrom": [10.5, 10.5, 30.0], "elements": "O Si O O O O Si O O O Si O O O Si O O Si O Si O Si O O O Si O Si Si O Si Si O O O O Si O O O O O Si O O O O O Si Si Si Si O O O O O O O O Si O O Si Si Si O O Si O Si O Hf O O O Hf Hf Hf O O O Hf Hf O O O Hf Hf O O Hf O O O O Hf O O Hf Hf Hf O O O O O O Hf O Hf O O O O O Hf O Hf Hf O Hf O Hf O O O O O O Hf O Hf O O O O O Hf Hf O O O O O O Nb O O O O Dy Dy O O Dy Dy Nb O O O O Dy O Dy O", "tags": "1010111101100101101110101000101111011100001000010010101001000001011011002222222111221221121211111221122211222111212121212121212122112212121112111111111111111111111111", "positions_angstrom": [[5.188, 0.31, 13.276], [9.276, 6.598, 9.102], [1.326, 10.01, 10.483], [2.996, 5.014, 5.385], [7.149, 0.966, 14.594], [6.324, 8.296, 16.566], [9.564, 5.627, 12.003], [10.191, 0.517, 12.348], [1.563, 6.036, 7.116], [8.943, 6.402, 10.667], [10.326, 9.932, 11.119], [9.256, 2.443, 7.67], [2.486, 1.594, 9.11], [8.976, 2.337, 10.926], [8.118, 1.306, 7.559], [9.124, 10.336, 10.12], [2.743, 4.296, 10.375], [5.619, 5.34, 8.656], [3.557, 0.75, 11.314], [2.693, 0.308, 10.049], [8.265, 5.042, 12.702], [3.418, 9.474, 7.639], [2.738, 1.43, 13.778], [8.483, 7.932, 8.584], [3.165, 9.402, 13.295], [4.455, 5.193, 6.088], [5.246, 6.572, 5.726], [1.819, 4.564, 6.452], [6.486, 1.333, 13.102], [4.248, 5.209, 7.746], [3.591, 0.45, 12.872], [1.226, 3.784, 10.432], [0.004, 6.328, 13.172], [0.223, 4.727, 11.265], [0.328, 7.123, 9.048], [7.54, 8.327, 14.364], [6.514, 1.765, 15.947], [4.167, 4.78, 12.545], [0.644, 3.569, 8.957], [4.739, 2.2, 7.802], [10.146, 8.079, 6.674], [4.772, 8.794, 7.063], [7.738, 7.776, 15.916], [6.522, 4.073, 8.137], [7.016, 1.912, 6.525], [3.622, 9.763, 9.242], [6.17, 6.789, 8.184], [7.179, 0.704, 11.749], [5.922, 2.996, 7.046], [5.887, 7.631, 6.81], [8.075, 1.072, 10.422], [8.675, 8.676, 7.158], [10.199, 8.616, 11.991], [8.685, 10.321, 7.207], [1.103, 2.366, 11.228], [0.257, 4.085, 6.349], [2.465, 3.141, 6.974], [9.056, 8.562, 16.422], [2.119, 8.528, 7.492], [7.323, 1.287, 8.973], [10.026, 3.853, 7.803], [3.101, 0.407, 6.906], [5.366, 3.873, 5.786], [3.788, 5.352, 11.044], [0.922, 7.451, 7.555], [10.203, 2.128, 12.006], [3.133, 6.791, 11.19], [9.201, 5.213, 8.203], [3.972, 5.606, 13.932], [5.195, 5.293, 10.201], [3.167, 1.871, 7.654], [7.318, 8.254, 6.32], [9.351, 2.296, 22.896], [7.996, 9.3, 24.356], [2.745, 5.796, 24.366], [7.995, 5.795, 24.358], [9.364, 5.794, 22.889], [6.694, 4.043, 23.995], [9.363, 9.297, 22.887], [-0.097, 5.76, 17.21], [10.109, 2.839, 13.395], [3.797, 9.338, 20.87], [1.449, 7.545, 23.996], [6.7, 7.546, 23.987], [9.19, 5.716, 20.847], [7.937, 0.56, 22.406], [5.546, 2.298, 24.424], [7.585, 4.088, 20.369], [5.52, 9.625, 17.935], [2.687, 4.038, 22.415], [1.328, 9.547, 17.071], [1.441, 0.548, 24.003], [0.861, 8.312, 14.616], [8.924, 0.652, 18.677], [8.855, 4.154, 18.778], [9.881, 4.553, 15.097], [8.796, 4.503, 16.702], [0.293, 2.296, 24.425], [5.216, 4.043, 22.611], [2.891, 0.528, 20.141], [-0.062, 5.65, 19.212], [4.111, 5.796, 22.893], [-0.032, 4.043, 22.613], [5.556, 5.801, 24.416], [4.92, 2.145, 15.893], [9.181, 2.283, 20.741], [2.7, 7.548, 22.412], [5.215, 0.55, 22.611], [4.099, 2.297, 22.902], [1.733, 5.994, 19.985], [10.232, 2.22, 18.949], [4.053, 5.691, 20.771], [5.557, 9.294, 24.417], [6.68, 2.321, 20.114], [5.226, 7.547, 22.599], [3.948, 0.18, 18.541], [6.694, 0.549, 23.994], [3.577, 2.334, 20.672], [4.111, 9.298, 22.895], [7.83, 7.547, 20.296], [2.737, 2.299, 24.384], [3.144, 7.48, 20.313], [7.938, 4.037, 22.407], [2.874, 4.167, 20.057], [0.304, 5.799, 24.42], [9.258, 7.377, 18.966], [2.745, 9.299, 24.367], [1.718, 8.425, 19.223], [-0.033, 0.55, 22.612], [2.686, 0.56, 22.416], [0.445, 2.656, 15.2], [0.957, 3.732, 19.508], [1.442, 4.043, 24.002], [7.988, 2.298, 24.375], [6.767, 5.866, 20.015], [-0.022, 7.546, 22.603], [2.217, 6.782, 16.656], [7.951, 7.548, 22.402], [7.768, 0.622, 20.28], [0.818, 6.086, 15.187], [9.031, 9.352, 20.774], [0.303, 9.293, 24.418], [7.286, 3.225, 15.987], [0.051, 0.653, 15.046], [6.214, 2.872, 13.076], [4.234, 7.89, 18.606], [3.417, 3.289, 16.319], [4.401, 4.607, 15.144], [2.551, 6.332, 14.021], [6.732, 9.317, 19.553], [7.73, 6.128, 15.959], [5.328, 8.721, 14.463], [6.733, 4.714, 14.022], [6.558, 0.654, 17.128], [2.169, 1.889, 16.327], [1.71, 7.75, 12.478], [9.543, 9.416, 14.186], [2.695, 8.319, 17.437], [5.233, 6.648, 13.95], [1.064, 0.795, 19.398], [9.992, 2.744, 16.981], [3.93, 9.233, 16.187], [10.151, 9.325, 18.435], [1.864, 4.212, 15.446], [2.042, 10.338, 15.181], [3.484, 3.886, 18.094]]}, "notes_on_the_results": {"known_limit": "Where our DFT code holds a lanthanide's 4f shell in the core, it uses pslibrary's PAW files with an added f projector. That projector was set by agreement with VASP, so a repeat in VASP isn't wholly independent. "}, "run_times": ["melt and quench of 2 cells with the learned potential PET-MAD, 64 runs (166 atoms): 2,020 to 5,031 s each on 4 vCPUs (AMD EPYC, Intel Xeon).", "r²SCAN relaxation in our DFT code, 128 runs (166 atoms): 117 to 952 s each on 16 vCPUs (AMD EPYC, Intel Xeon).", "HSE06 single point in our DFT code, 4 runs (166 atoms): 514 to 1,185 s each on 16 vCPUs (AMD EPYC, Intel Xeon)."]}